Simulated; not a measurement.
{"formula": "BaGeSe2", "space_group": "C2/c", "property": "relaxed structure and formation energy", "method": {"name": "r²SCAN+rVV10", "program": "dft"}, "notes": ["A learned potential took the relaxation's first steps, and DFT finished it. No distortion of lower symmetry was looked for, except any that an order of spins or orbitals brings, so the crystal may be unstable against one.", "The hull is built from a list of measured and predicted phases of these elements, in the same method. Most of those were relaxed by a learned potential and then loosely by DFT, which in a few left the potential's cell as it was.", "The formation energy is relative to bcc Ba, diamond Ge and trigonal Se.", "Our list of phases has no other structure of this formula, so none was compared.", "The gap in r²SCAN+rVV10 is typically 20 to 30% too narrow, by our tests."], "values": {"formation_energy_eV_per_atom": -1.25, "energy_above_hull_meV_per_atom": 154, "cohesive_energy_eV_per_atom": 4.17, "band_gap_eV": 1.77, "gap_is_direct": false, "least_direct_gap_eV": 1.84, "density_g_per_cm3": 4.8, "volume_Å3_per_atom": 31.82, "magnetic_order": "none", "dimensions_of_bonding": 3, "is_polar": false, "nearest_neighbours_Å": {"Ge–Se": 2.53, "Ba–Se": 3.23}, "neighbours": {"Ba": "6 Se (2 at 3.23, 2 at 3.26 and 2 at 3.27 Å) [BaSe₆ octahedron, angles 75 to 100°]", "Ge": "4 Se (2 at 2.53 and 2 at 2.95 Å, the nearest two 102° apart) [GeSe₄, with angles of 90, 93, 102 and 175°]", "Se": "2 Ge at 2.53 and 2.95 Å and 3 Ba (1 at 3.23, 1 at 3.26 and 1 at 3.27 Å)"}, "shortest_distances_of_other_pairs_Å": {"Ge–Ge": 3.89}, "lowest_mixture_of_other_formulas": [{"formula": "Ba2GeSe4", "space_group": "P2_1/m", "share_of_atoms": 0.875, "formation_energy_eV_per_atom": -1.604, "structure_is_from": "the Materials Project"}, {"formula": "Ge", "share_of_atoms": 0.125}], "energy_above_that_mixture_meV_per_atom": 154}, "structure": {"cell": {"a": 8.681, "b": 9.564, "c": 7.184, "beta": 121.39}, "sites": [["Ba", "4e", 0, 0.142, 0.25], ["Ge", "4e", 0, 0.5774, 0.25], ["Se", "8f", 0.2165, 0.4103, 0.2301]], "relaxed_in": "r²SCAN+rVV10", "before_relaxation": {"source": "a calculated one from the Alexandria database", "space_group": "C2/c", "cell": {"a": 8.838, "b": 9.726, "c": 7.354, "beta": 122.32}, "sites": [["Ba", "4e", 0, 0.1388, 0.25], ["Ge", "4e", 0, 0.5723, 0.25], ["Se", "8f", 0.2158, 0.4068, 0.2296]]}}, "notes_on_the_results": {"notes": ["Through its 6 Se, Ba shares edges with 4 Ba and 3 Ge, and corners with 4 Ba (Ba–Se–Ba 169°) and 6 Ge. Through its 4 Se, Ge shares edges with 3 Ba and 2 Ge, and corners with 6 Ba.", "No moments survive from a start with parallel spins.", "The band gap is indirect, from a point near k = (0.09, 1, −0.08) to a point near k = (0.94, 0, −0.6). The least direct gap lies at a point near k = (0.09, 1, −0.21). Here k is in the reciprocal axes of the conventional cell."], "on_the_method": {"known_error": "On compounds with a large volume per atom in our tests, it missed measured formation enthalpies by 0.06 eV per atom and volumes by 1.7% on average. Its competing phases and elements may have used any of our builds. Put on one zero, their energies agreed within 0.13 meV per atom in nine of ten, but about one magnetic run in fifty ended in another state."}}, "run_times": {"relaxation_and_ground_state": ["The learned potential PET-MAD, first guess at the structure, which DFT may not use (8 atoms): 18 s on 4 vCPUs (AMD EPYC).", "r²SCAN+rVV10 single point, 2 runs (8 atoms): 13 s (36 k-points, spin-polarised) and 15 s (175 k-points) on 4 vCPUs (AMD EPYC).", "r²SCAN+rVV10 relaxation (8 atoms, 36 k-points, 8 steps): 20 s on 4 vCPUs (AMD EPYC).", "r²SCAN+rVV10 single point with band energies (8 atoms, 36 k-points, bands at 108 k-points): 9 s on 16 vCPUs (AMD EPYC).", "r²SCAN+rVV10 single point with band energies, 3 runs (8 atoms, 36 k-points): from 9 s (bands at 20 k-points) to 12 s (bands at 42 k-points) on 4 vCPUs (AMD EPYC), summing to 31 s.", "Together these used 8.9 vCPU-minutes."]}}